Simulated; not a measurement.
{"molecule": "HOF", "what": "The cross section and rate for the ionisation of hypofluorous acid by electrons, with its polarisability, in the gas", "formula": "HFO", "about": "Each species is calculated as one molecule in vacuum, in its lowest form found. Molecules are chosen to fill series, and some have never been made.", "series": ["The ions of the compounds HOX, in the gas", "The ions of MHF, in the gas", "The ions of OHX, in the gas", "The ions of OH₂₋ₙFₙ, in the gas"], "method": {"structure": "The lowest form found of the neutral, a singlet, from starts that the learned potential OrbMol-v2 proposed. It was relaxed in ωB97X-D3(BJ), in PySCF.", "cross_section": "The binary-encounter-Bethe (BEB) model of Kim and Rudd (Phys. Rev. A 50, 3954), a formula with no fitted constant, on the binding and kinetic energies of Hartree–Fock orbitals from PySCF 2.15.1. Those are in def2-TZVP. The level with the largest share (100%) of the orbital that ωB97X-D3(BJ)'s ion lacks is moved to ωB97M-V's vertical ionisation energy, as is any that lies above that, and the others keep Hartree–Fock's energies, which are often too deep. The rates depend strongly on those levels, so they're rougher than the peak. It's the total over all the ions that a collision gives, but leaves out excitation followed by autoionisation. Orbitals of like energies are listed together.", "on_G₀W₀'s_levels": "The same sum, on ωB97X-D3(BJ)'s orbitals in that basis, with their binding energies from PySCF's G₀W₀ (density-fitted, by analytic continuation), and with no level moved. Each estimates a band of the photoelectron spectrum, without spin–orbit coupling, though beyond about 20 eV a real band often breaks up into satellites. Levels that DFT puts deeper than 40 eV only keep DFT's energies, and are marked so. A level's make-up is Löwdin's, in the free atoms' orbitals.", "dipole_and_polarisability": "ωB97M-V without its VV10 term, in PySCF, with all electrons in x2c-TZVPPall and diffuse functions. The polarisability is the electronic part alone, from the dipole in small static fields."}, "checks_against_measurements": ["On 13 measured peak cross sections of main-group molecules (etchants, CO2 and halides of Si, Ga, Ge and Sn), BEB on Hartree–Fock's levels is off by a mean of 1.54 Å² (20.6%), and it misses the limits that were set beforehand (20% in values, 50% in their differences, and 85% of those with the right sign). Its mean signed error is -9.8%, and its largest is 3.71 Å². Its differences between related molecules are 38% off, and 10 of the 11 that are clearly not zero have the right sign. On those 13, BEB on G₀W₀'s levels is off by 22.7%, and misses the limits too. On 7 more (alcohols, oxides of nitrogen and C2H2), which are too few to judge, the two are off by 12.5% and 20.6%, or 16.1% and 19.5% with a rough value for SiMe4.", "The rates, and the cross sections away from the peak, aren't checked.", "On 240 measured photoelectron bands up to 20 eV, of 50 small closed-shell molecules with no metal (matched in order), G₀W₀ is off by a mean of 0.24 eV (1.6%) and at most 1.0 eV, which passes the limit of 3% that was set beforehand. On 58 measured first bands of closed shells, many with heavy atoms, G₀W₀ is off by a mean of 0.15 eV (1.3%) and at most 0.5 eV, which passes the limit of 3% that was set beforehand. Radicals' aren't checked.", "On 16 measured polarisabilities (of hydrides, halides, three metallocenes and OsO4), ωB97M-V is off by a mean of 0.31 Å³ (3.6%), which passes the limit of 6% that was set beforehand, as do its trends. It had no case like this one, so this counts as unchecked."], "vertical_ionisation_energy_eV": {"ωB97M-V": 12.87, "PBE0-D3(BJ)": 12.79, "r²SCAN-D4": 12.61, "B2GP-PLYP-D3(BJ)": 13.03, "CCSD(T)": 12.87}, "Hartree–Fock_orbitals_[binding_eV,kinetic_eV,electrons]": [[14.7, 80.7, 2, "moved to the ionisation energy"], [16.4, 82.4, 2], [18.8, 77.8, 2], [19.8, 77.5, 2], [21.2, 64.7, 2], [35.7, 89.9, 2], [45.0, 95.1, 2], [563.0, 794.7, 2], [716.9, 1013.5, 2]], "BEB_cross_section_Å²": {"15 eV": 0.085, "20 eV": 0.382, "30 eV": 1.28, "50 eV": 2.3, "70 eV": 2.76, "100 eV": 2.98, "200 eV": 2.75, "500 eV": 1.82, "1000 eV": 1.16}, "its_peak": {"eV": 114, "Å²": 2.99}, "BEB_rate_coefficient_for_Maxwellian_electrons_m³_per_s": {"kT = 2 eV": {"value": 1.2e-17, "with_the_methods'_highest_and_lowest_ionisation_energies": [1.1e-17, 1.4e-17]}, "kT = 3 eV": {"value": 1.6e-16, "with_the_methods'_highest_and_lowest_ionisation_energies": [1.5e-16, 1.7e-16]}, "kT = 5 eV": {"value": 1.6e-15, "with_the_methods'_highest_and_lowest_ionisation_energies": [1.6e-15, 1.7e-15]}, "kT = 10 eV": {"value": 1.2e-14, "with_the_methods'_highest_and_lowest_ionisation_energies": [1.2e-14, 1.3e-14]}}, "on_G₀W₀'s_levels": {"G₀W₀_levels_[binding_eV,kinetic_eV,electrons,make-up]": [[12.9, 82.4, 2, "69% O 2p, 31% F 2p"], [14.9, 87.1, 2, "65% F 2p, 27% O 2p"], [17.4, 75.7, 2, "69% F 2p, 31% O 2p"], [18.0, 76.1, 2, "49% F 2p, 40% O 2p"], [20.0, 67.8, 2, "46% O 2p, 38% F 2p"], [31.6, 92.5, 2, "52% O 2s, 26% F 2s"], [39.7, 93.7, 2, "66% F 2s, 21% O 2s"], [526.0, 794.0, 2, "100% O 1s", "DFT's"], [675.0, 1012.9, 2, "100% F 1s", "DFT's"]], "BEB_cross_section_Å²": {"15 eV": 0.0821, "20 eV": 0.499, "30 eV": 1.5, "50 eV": 2.61, "70 eV": 3.09, "100 eV": 3.3, "200 eV": 3.01, "500 eV": 1.98, "1000 eV": 1.26}, "its_peak": {"eV": 110, "Å²": 3.31}, "BEB_rate_coefficient_for_Maxwellian_electrons_m³_per_s": {"kT = 2 eV": 1.4e-17, "kT = 3 eV": 1.9e-16, "kT = 5 eV": 1.9e-15, "kT = 10 eV": 1.4e-14}, "agreement": "Its first level, at 12.95 eV, is 1% above ωB97M-V's vertical ionisation energy. Its peak is 11% above that on Hartree–Fock's levels, and its rate at kT = 3 eV is 20% above theirs."}, "in_ωB97M-V": {"dipole_moment_D": 1.92, "mean_polarisability_Å³": 1.69}, "atoms_in_ωB97X-D3(BJ)_Å": "O 0.000 0.000 0.000; H -0.046 0.062 0.967; F 1.064 -0.920 -0.113", "run_times": ["ωB97X-D3(BJ) relaxations of a neutral species, with its vibrations, and its single points in four functionals and with spin–orbit coupling, and its ions at that structure, its Hartree–Fock orbitals and its dipole in small fields, in PySCF (3 atoms): 36 s on 4 vCPUs (AMD EPYC).", "ωB97X-D3(BJ) single points of a neutral and its cation, with the neutral's Hartree–Fock orbitals and G0W0 levels, in PySCF (3 atoms): 9 s on 4 vCPUs (Intel Xeon)."]}